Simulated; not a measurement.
{"series": "Ions by the loss of F from SiFBrX2, in the gas", "what_changes": "the ligand X", "about": "These values are gathered from the members' own records, and the series may have further members that aren't given here. A pair of members is compared in the methods that have both. The methods disagree on it if two put it in opposite orders, each by more than any stated margin, and it's otherwise too close to tell if one is within that margin. Signs are counted likewise. A percentage is null where the mean size is within the margin. Agreement between methods doesn't show that they're right.", "quantities": [{"quantity": "the threshold at 0 K of dissociative attachment, with the electron on what is lost, in eV", "methods_and_checks": ["A threshold is the least energy that an electron has to bring for the parts at rest, with no barrier or resonance calculated, and a negative one means that the step gives out energy. Single points in PySCF, in a triple-zeta basis with diffuse functions (quadruple zeta for CCSD(T)), on ωB97X-D3(BJ) structures, with a shared spin–orbit shift and, unless the value is vertical, zero-point energy. A member may never have been made. Each ion has the lowest form that any start reached. Other isomers weren't searched for, and may lie lower. Thresholds of attachment aren't checked against measurements."], "members": [{"member": "e⁻ + SiH2FBr → SiH2Br + F⁻ (X = H)", "ωB97M-V": 3.2, "PBE0-D3(BJ)": 3.03, "r²SCAN-D4": 3.06, "B2GP-PLYP-D3(BJ)": 3.11, "CCSD(T)": 3.2}, {"member": "e⁻ + SiFCl2Br → SiCl2Br + F⁻ (X = Cl)", "ωB97M-V": 3.23, "PBE0-D3(BJ)": 3.03, "r²SCAN-D4": 3.07, "B2GP-PLYP-D3(BJ)": 3.1, "CCSD(T)": 3.25}, {"member": "e⁻ + SiFBrI2 → SiBrI2 + F⁻ (X = I)", "ωB97M-V": 2.93, "PBE0-D3(BJ)": 2.73, "r²SCAN-D4": 2.77, "B2GP-PLYP-D3(BJ)": 2.78, "CCSD(T)": 2.92}], "agreement": {"margin": 0.05, "all methods": {"on_each_member's_sign": {"agree": 3, "disagree": 0}, "on_each_pair's_order": {"agree": 2, "disagree": 0, "too_close_to_tell": 1}}, "PBE0-D3(BJ) against ωB97M-V": {"on_each_member's_sign": {"agree": 3, "disagree": 0}, "on_each_pair's_order": {"agree": 2, "disagree": 0, "too_close_to_tell": 1}, "mean_difference": -0.19, "mean_absolute_difference_as_percent_of_the_mean_size": 6.1, "mean_absolute_difference_in_changes_between_members_as_percent_of_their_mean_size": 10.0}, "r²SCAN-D4 against ωB97M-V": {"on_each_member's_sign": {"agree": 3, "disagree": 0}, "on_each_pair's_order": {"agree": 2, "disagree": 0, "too_close_to_tell": 1}, "mean_difference": -0.153, "mean_absolute_difference_as_percent_of_the_mean_size": 4.9, "mean_absolute_difference_in_changes_between_members_as_percent_of_their_mean_size": 6.7}, "B2GP-PLYP-D3(BJ) against ωB97M-V": {"on_each_member's_sign": {"agree": 3, "disagree": 0}, "on_each_pair's_order": {"agree": 2, "disagree": 0, "too_close_to_tell": 1}, "mean_difference": -0.123, "mean_absolute_difference_as_percent_of_the_mean_size": 4.0, "mean_absolute_difference_in_changes_between_members_as_percent_of_their_mean_size": 20.0}, "CCSD(T) against ωB97M-V": {"on_each_member's_sign": {"agree": 3, "disagree": 0}, "on_each_pair's_order": {"agree": 2, "disagree": 0, "too_close_to_tell": 1}, "mean_difference": 0.00333, "mean_absolute_difference_as_percent_of_the_mean_size": 0.3, "mean_absolute_difference_in_changes_between_members_as_percent_of_their_mean_size": 10.0}}}, {"quantity": "the threshold at 0 K of dissociative ionisation, in eV", "methods_and_checks": ["A threshold is the least energy that an electron has to bring for the parts at rest, with no barrier or resonance calculated, and a negative one means that the step gives out energy. Single points in PySCF, in a triple-zeta basis with diffuse functions (quadruple zeta for CCSD(T)), on ωB97X-D3(BJ) structures, with a shared spin–orbit shift and, unless the value is vertical, zero-point energy. A member may never have been made. Each ion has the lowest form that any start reached. Other isomers weren't searched for, and may lie lower. The check that follows covers only the members that are marked as within it. On 16 measured thresholds of dissociative ionisation (of halomethanes, three hydrides and three carbonyls), ωB97M-V is off by a mean of 0.25 eV (2.1%), which passes the limit of 3% that was set beforehand, as do its trends."], "members": [{"member": "e⁻ + SiH2FBr → SiH2Br⁺ + F + 2 e⁻ (X = H)", "ωB97M-V": 14.21, "PBE0-D3(BJ)": 14.13, "r²SCAN-D4": 14.29, "B2GP-PLYP-D3(BJ)": 14.19, "CCSD(T)": 14.31}, {"member": "e⁻ + SiFCl2Br → SiCl2Br⁺ + F + 2 e⁻ (X = Cl)", "ωB97M-V": 14.24, "PBE0-D3(BJ)": 14.11, "r²SCAN-D4": 14.24, "B2GP-PLYP-D3(BJ)": 14.19, "CCSD(T)": 14.34}, {"member": "e⁻ + SiFBrI2 → SiBrI2⁺ + F + 2 e⁻ (X = I)", "ωB97M-V": 13.57, "PBE0-D3(BJ)": 13.36, "r²SCAN-D4": 13.48, "B2GP-PLYP-D3(BJ)": 13.42, "CCSD(T)": 13.57}], "agreement": {"margin": 0.05, "all methods": {"on_each_member's_sign": {"agree": 3, "disagree": 0}, "on_each_pair's_order": {"agree": 2, "disagree": 0, "too_close_to_tell": 1}}, "PBE0-D3(BJ) against ωB97M-V": {"on_each_member's_sign": {"agree": 3, "disagree": 0}, "on_each_pair's_order": {"agree": 2, "disagree": 0, "too_close_to_tell": 1}, "mean_difference": -0.14, "mean_absolute_difference_as_percent_of_the_mean_size": 1.0, "mean_absolute_difference_in_changes_between_members_as_percent_of_their_mean_size": 19.4}, "r²SCAN-D4 against ωB97M-V": {"on_each_member's_sign": {"agree": 3, "disagree": 0}, "on_each_pair's_order": {"agree": 2, "disagree": 0, "too_close_to_tell": 1}, "mean_difference": -0.00333, "mean_absolute_difference_as_percent_of_the_mean_size": 0.4, "mean_absolute_difference_in_changes_between_members_as_percent_of_their_mean_size": 25.4}, "B2GP-PLYP-D3(BJ) against ωB97M-V": {"on_each_member's_sign": {"agree": 3, "disagree": 0}, "on_each_pair's_order": {"agree": 2, "disagree": 0, "too_close_to_tell": 1}, "mean_difference": -0.0733, "mean_absolute_difference_as_percent_of_the_mean_size": 0.5, "mean_absolute_difference_in_changes_between_members_as_percent_of_their_mean_size": 19.4}, "CCSD(T) against ωB97M-V": {"on_each_member's_sign": {"agree": 3, "disagree": 0}, "on_each_pair's_order": {"agree": 2, "disagree": 0, "too_close_to_tell": 1}, "mean_difference": 0.0667, "mean_absolute_difference_as_percent_of_the_mean_size": 0.5, "mean_absolute_difference_in_changes_between_members_as_percent_of_their_mean_size": 14.9}}}, {"quantity": "the threshold at 0 K of dissociative attachment, with the electron on what remains, in eV", "methods_and_checks": ["A threshold is the least energy that an electron has to bring for the parts at rest, with no barrier or resonance calculated, and a negative one means that the step gives out energy. Single points in PySCF, in a triple-zeta basis with diffuse functions (quadruple zeta for CCSD(T)), on ωB97X-D3(BJ) structures, with a shared spin–orbit shift and, unless the value is vertical, zero-point energy. A member may never have been made. Each ion has the lowest form that any start reached. Other isomers weren't searched for, and may lie lower. Thresholds of attachment aren't checked against measurements."], "members": [{"member": "e⁻ + SiH2FBr → SiH2Br⁻ + F (X = H)", "ωB97M-V": 4.46, "PBE0-D3(BJ)": 4.35, "r²SCAN-D4": 4.52, "B2GP-PLYP-D3(BJ)": 4.57, "CCSD(T)": 4.54}, {"member": "e⁻ + SiFCl2Br → SiCl2Br⁻ + F (X = Cl)", "ωB97M-V": 3.47, "PBE0-D3(BJ)": 3.39, "r²SCAN-D4": 3.59, "B2GP-PLYP-D3(BJ)": 3.54, "CCSD(T)": 3.6}, {"member": "e⁻ + SiFBrI2 → SiBrI2⁻ + F (X = I)", "ωB97M-V": 2.95, "PBE0-D3(BJ)": 2.87, "r²SCAN-D4": 3.05, "B2GP-PLYP-D3(BJ)": 3.01, "CCSD(T)": 3.05}], "agreement": {"margin": 0.05, "all methods": {"on_each_member's_sign": {"agree": 3, "disagree": 0}, "on_each_pair's_order": {"agree": 3, "disagree": 0}}, "PBE0-D3(BJ) against ωB97M-V": {"on_each_member's_sign": {"agree": 3, "disagree": 0}, "on_each_pair's_order": {"agree": 3, "disagree": 0}, "mean_difference": -0.09, "mean_absolute_difference_as_percent_of_the_mean_size": 2.5, "mean_absolute_difference_in_changes_between_members_as_percent_of_their_mean_size": 2.0}, "r²SCAN-D4 against ωB97M-V": {"on_each_member's_sign": {"agree": 3, "disagree": 0}, "on_each_pair's_order": {"agree": 3, "disagree": 0}, "mean_difference": 0.0933, "mean_absolute_difference_as_percent_of_the_mean_size": 2.6, "mean_absolute_difference_in_changes_between_members_as_percent_of_their_mean_size": 4.0}, "B2GP-PLYP-D3(BJ) against ωB97M-V": {"on_each_member's_sign": {"agree": 3, "disagree": 0}, "on_each_pair's_order": {"agree": 3, "disagree": 0}, "mean_difference": 0.08, "mean_absolute_difference_as_percent_of_the_mean_size": 2.2, "mean_absolute_difference_in_changes_between_members_as_percent_of_their_mean_size": 3.3}, "CCSD(T) against ωB97M-V": {"on_each_member's_sign": {"agree": 3, "disagree": 0}, "on_each_pair's_order": {"agree": 3, "disagree": 0}, "mean_difference": 0.103, "mean_absolute_difference_as_percent_of_the_mean_size": 2.8, "mean_absolute_difference_in_changes_between_members_as_percent_of_their_mean_size": 3.3}}}]}